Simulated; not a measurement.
{"formula": "NbPt", "space_group": "Pmma", "property": "pair of antisites", "of": {"defect": "Nb and Pt on each other's sites", "charge": 0}, "method": {"name": "r²SCAN supercell, relaxed in a fixed cell", "program": "dft", "known_error": "It wasn't checked against measurement; in seven tests a larger cell changed it by up to 0.34 eV, and may change it by more where the two atoms aren't neighbours or leave their sites."}, "notes": ["The values leave out spin–orbit coupling.", "The remaining notes are on the crystal's structure and ground state.", "A real form can lie above another if it is made at high pressure or temperature. DFT can also misrank two forms, as r²SCAN puts rutile above anatase, and hcp Co above bcc."], "caution": "The crystal's structure or ground state is in some doubt; see the notes after the results.", "values": {"energy_to_exchange_two_nearby_atoms_eV": null}, "structure": {"cell": {"a": 4.655, "b": 2.785, "c": 5.028}, "sites": [["Nb", "2e", 0.25, 0, 0.1795], ["Pt", "2f", 0.25, 0.5, 0.6728]], "relaxed_in": "r²SCAN", "starting_structure": "a calculated one from the Materials Project"}, "ground_state": {"method": "r²SCAN", "program": "dft", "energy_above_hull_meV_per_atom": 18, "magnetic_order": "antiferromagnetic"}, "notes_on_the_results": {"notes": ["Its energy isn't settled. It changes the moments of atoms over 5.1 Å away by up to 0.4 μB, so the supercell has left the crystal's magnetic state. In a supercell of 64 atoms that repeats every 10.8 Å, the calculation gave 1.98 eV for the exchange of Nb–Pt (2.84 Å). The cell's net moment changed by 0.15 μB. A lone swap's energy in this crystal may be very different, so nothing here counts as a value. A learned potential (PET-OMat) gave DFT its first guess.", "The remaining notes are on the crystal's structure and ground state.", "The crystal lies 18 meV per atom above another structure of this formula, one built by analogy with a form of VPt, in space group P4/mmm.", "DFT often gives a metal weak moments that the real one lacks, so this one's may not be real."]}, "run_times": {"this_property": ["The learned potential PET-OMat, relaxations of a supercell with an antisite pair (64 atoms, 3 defect positions): 21 s on 16 vCPUs (AMD EPYC).", "r²SCAN relaxation in a fixed cell, 5 runs (64 atoms, 16 k-points, spin-polarised): from 6.2 min (7 steps) to 24 min (9 steps) on 16 vCPUs (AMD EPYC), summing to 72 min.", "r²SCAN single point, 13 runs (spin-polarised): from 30 s (8 atoms, 1,512 k-points) to 7.0 min (64 atoms, 16 k-points) on 16 vCPUs (AMD EPYC), summing to 58 min.", "r²SCAN single point, 2 runs (8 atoms, 128 k-points, spin-polarised): 21 to 22 s each on 4 vCPUs (AMD EPYC).", "r²SCAN single point, 2 runs (64 atoms, 189 k-points, spin-polarised): 9.2 min to 2.2 h each on 32 vCPUs.", "Together these used 109 vCPU-hours.", "Its runs, timed or not, include those on the perfect crystal."]}}